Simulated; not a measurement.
{"series": "the step Si–Si + H₂ → Si–H + H–Si, at the O vacancy of amorphous SiO₂ in a stack of orthorhombic Hf₀.₅Zr₀.₅O₂(100) on amorphous SiO₂, by its depth at interface 1, orthorhombic Hf₀.₅Zr₀.₅O₂(100) under amorphous SiO₂", "what_changes": "its depth, and with it the local bonds and strain, which differ from site to site", "about": "These values are gathered from the members' own records, and the series may have further members that aren't given here. A pair of members is compared in the methods that have both. The methods disagree on it if two put it in opposite orders, each by more than any stated margin, and it's otherwise too close to tell if one is within that margin. Signs are counted likewise. A percentage is null where the mean size is within the margin. Agreement between methods doesn't show that they're right.", "quantities": [{"quantity": "the barrier from the start, in eV", "methods_and_checks": ["Plane-wave PAW DFT, with waves that fade out about a cutoff of 510 eV and end at 561, the one k-point (¼, ¼, ¼) and 0.01 eV of Gaussian smearing. A learned potential proposed each route, and r²SCAN and HSE06 each relaxed its ends and its elastic band, unless a member's note says otherwise. The other hybrids are single points on HSE06's path, and the other functionals on r²SCAN's. Each member has its own lowest route, so the partner atoms can differ, as well as what the series changes. A route has a start and an end. Each is this route's own local minimum, with the reactants or the products side by side, and their lowest form can lie well under it. A site alone was relaxed once from the clean stack's structure, with no search for lower forms. Against 10 measured activation energies of H₂'s reaction with dangling bonds and of the H's loss, with zero-point terms, HSE06 was 0.35 eV off on average (16% of their size). That missed our marks, but beat predicting no change between like cases. The others' mean misses were: HISS 0.36 eV (17%), r²SCAN 0.39 eV (18%). At the Si and Ge of a channel, its barriers counted from H₂ in the gas were on average 0.33 eV too low (21%), and its energies to free an H atom 0.48 eV too high (18%). Some of the measured barriers count from H₂ dissolved in the oxide, which could move that first error by 0.1 eV (6%) either way. Those are all in Si, SiGe, SiC or SiO₂, and no other material's, passivant's or step's energy was checked."], "members": [{"member": "at a depth of 1.8 Å (O254, which was bonded to four O)", "note": "In HSE06 an atom over 5 Å away moves by over 0.4 Å between the ends, so the energies may include a change in the stack itself. In r²SCAN another route's end, with the products placed otherwise, lies 0.06 eV under this one's, so the barrier from there is that much higher.", "HSE06": 2.36, "HISS": 2.5, "r²SCAN": 2.34, "r²SCAN+rVV10": 2.35, "RPBE": 2.45}, {"member": "at a depth of 5.0 Å (O149, which was bonded to four O)", "note": "In HSE06 and r²SCAN an atom over 5 Å away moves by over 0.4 Å between the ends, so the energies may include a change in the stack itself.", "HSE06": 2.09, "HISS": 2.23, "r²SCAN": 1.99, "r²SCAN+rVV10": 1.99, "RPBE": 2.11}], "agreement": {"margin": 0.05, "all methods": {"on_each_member's_sign": {"agree": 2, "disagree": 0}, "on_each_pair's_order": {"agree": 1, "disagree": 0}}, "HISS against HSE06": {"on_each_member's_sign": {"agree": 2, "disagree": 0}, "on_each_pair's_order": {"agree": 1, "disagree": 0}, "mean_difference": 0.14, "mean_absolute_difference_as_percent_of_the_mean_size": 6.3, "mean_absolute_difference_in_changes_between_members_as_percent_of_their_mean_size": 0.0}, "r²SCAN against HSE06": {"on_each_member's_sign": {"agree": 2, "disagree": 0}, "on_each_pair's_order": {"agree": 1, "disagree": 0}, "mean_difference": -0.06, "mean_absolute_difference_as_percent_of_the_mean_size": 2.7, "mean_absolute_difference_in_changes_between_members_as_percent_of_their_mean_size": 29.6}, "r²SCAN+rVV10 against HSE06": {"on_each_member's_sign": {"agree": 2, "disagree": 0}, "on_each_pair's_order": {"agree": 1, "disagree": 0}, "mean_difference": -0.055, "mean_absolute_difference_as_percent_of_the_mean_size": 2.5, "mean_absolute_difference_in_changes_between_members_as_percent_of_their_mean_size": 33.3}, "RPBE against HSE06": {"on_each_member's_sign": {"agree": 2, "disagree": 0}, "on_each_pair's_order": {"agree": 1, "disagree": 0}, "mean_difference": 0.055, "mean_absolute_difference_as_percent_of_the_mean_size": 2.5, "mean_absolute_difference_in_changes_between_members_as_percent_of_their_mean_size": 25.9}}}, {"quantity": "the reverse barrier, in eV", "methods_and_checks": ["Plane-wave PAW DFT, with waves that fade out about a cutoff of 510 eV and end at 561, the one k-point (¼, ¼, ¼) and 0.01 eV of Gaussian smearing. A learned potential proposed each route, and r²SCAN and HSE06 each relaxed its ends and its elastic band, unless a member's note says otherwise. The other hybrids are single points on HSE06's path, and the other functionals on r²SCAN's. Each member has its own lowest route, so the partner atoms can differ, as well as what the series changes. A route has a start and an end. Each is this route's own local minimum, with the reactants or the products side by side, and their lowest form can lie well under it. A site alone was relaxed once from the clean stack's structure, with no search for lower forms. Against 10 measured activation energies of H₂'s reaction with dangling bonds and of the H's loss, with zero-point terms, HSE06 was 0.35 eV off on average (16% of their size). That missed our marks, but beat predicting no change between like cases. The others' mean misses were: HISS 0.36 eV (17%), r²SCAN 0.39 eV (18%). At the Si and Ge of a channel, its barriers counted from H₂ in the gas were on average 0.33 eV too low (21%), and its energies to free an H atom 0.48 eV too high (18%). Some of the measured barriers count from H₂ dissolved in the oxide, which could move that first error by 0.1 eV (6%) either way. Those are all in Si, SiGe, SiC or SiO₂, and no other material's, passivant's or step's energy was checked."], "members": [{"member": "at a depth of 1.8 Å (O254, which was bonded to four O)", "note": "In HSE06 an atom over 5 Å away moves by over 0.4 Å between the ends, so the energies may include a change in the stack itself. In r²SCAN another route's end, with the products placed otherwise, lies 0.06 eV under this one's, so the barrier from there is that much higher.", "HSE06": 2.09, "HISS": 2.31, "r²SCAN": 2.01, "r²SCAN+rVV10": 1.99, "RPBE": 1.82}, {"member": "at a depth of 5.0 Å (O149, which was bonded to four O)", "note": "In HSE06 and r²SCAN an atom over 5 Å away moves by over 0.4 Å between the ends, so the energies may include a change in the stack itself.", "HSE06": 2.81, "HISS": 3.03, "r²SCAN": 2.84, "r²SCAN+rVV10": 2.85, "RPBE": 2.78}], "agreement": {"margin": 0.05, "all methods": {"on_each_member's_sign": {"agree": 2, "disagree": 0}, "on_each_pair's_order": {"agree": 1, "disagree": 0}}, "HISS against HSE06": {"on_each_member's_sign": {"agree": 2, "disagree": 0}, "on_each_pair's_order": {"agree": 1, "disagree": 0}, "mean_difference": 0.22, "mean_absolute_difference_as_percent_of_the_mean_size": 9.0, "mean_absolute_difference_in_changes_between_members_as_percent_of_their_mean_size": 0.0}, "r²SCAN against HSE06": {"on_each_member's_sign": {"agree": 2, "disagree": 0}, "on_each_pair's_order": {"agree": 1, "disagree": 0}, "mean_difference": -0.025, "mean_absolute_difference_as_percent_of_the_mean_size": 2.2, "mean_absolute_difference_in_changes_between_members_as_percent_of_their_mean_size": 15.3}, "r²SCAN+rVV10 against HSE06": {"on_each_member's_sign": {"agree": 2, "disagree": 0}, "on_each_pair's_order": {"agree": 1, "disagree": 0}, "mean_difference": -0.03, "mean_absolute_difference_as_percent_of_the_mean_size": 2.9, "mean_absolute_difference_in_changes_between_members_as_percent_of_their_mean_size": 19.4}, "RPBE against HSE06": {"on_each_member's_sign": {"agree": 2, "disagree": 0}, "on_each_pair's_order": {"agree": 1, "disagree": 0}, "mean_difference": -0.15, "mean_absolute_difference_as_percent_of_the_mean_size": 6.1, "mean_absolute_difference_in_changes_between_members_as_percent_of_their_mean_size": 33.3}}}, {"quantity": "the reaction energy, in eV", "methods_and_checks": ["Plane-wave PAW DFT, with waves that fade out about a cutoff of 510 eV and end at 561, the one k-point (¼, ¼, ¼) and 0.01 eV of Gaussian smearing. A learned potential proposed each route, and r²SCAN and HSE06 each relaxed its ends and its elastic band, unless a member's note says otherwise. The other hybrids are single points on HSE06's path, and the other functionals on r²SCAN's. Each member has its own lowest route, so the partner atoms can differ, as well as what the series changes. A route has a start and an end. Each is this route's own local minimum, with the reactants or the products side by side, and their lowest form can lie well under it. A site alone was relaxed once from the clean stack's structure, with no search for lower forms. Against 10 measured activation energies of H₂'s reaction with dangling bonds and of the H's loss, with zero-point terms, HSE06 was 0.35 eV off on average (16% of their size). That missed our marks, but beat predicting no change between like cases. The others' mean misses were: HISS 0.36 eV (17%), r²SCAN 0.39 eV (18%). At the Si and Ge of a channel, its barriers counted from H₂ in the gas were on average 0.33 eV too low (21%), and its energies to free an H atom 0.48 eV too high (18%). Some of the measured barriers count from H₂ dissolved in the oxide, which could move that first error by 0.1 eV (6%) either way. Those are all in Si, SiGe, SiC or SiO₂, and no other material's, passivant's or step's energy was checked."], "members": [{"member": "at a depth of 1.8 Å (O254, which was bonded to four O)", "note": "In HSE06 an atom over 5 Å away moves by over 0.4 Å between the ends, so the energies may include a change in the stack itself. In r²SCAN another route's end, with the products placed otherwise, lies 0.06 eV under this one's, so the barrier from there is that much higher.", "HSE06": 0.27, "HISS": 0.19, "r²SCAN": 0.33, "r²SCAN+rVV10": 0.36, "RPBE": 0.62}, {"member": "at a depth of 5.0 Å (O149, which was bonded to four O)", "note": "In HSE06 and r²SCAN an atom over 5 Å away moves by over 0.4 Å between the ends, so the energies may include a change in the stack itself.", "HSE06": -0.72, "HISS": -0.79, "r²SCAN": -0.85, "r²SCAN+rVV10": -0.86, "RPBE": -0.67}], "agreement": {"margin": 0.05, "all methods": {"on_each_member's_sign": {"agree": 2, "disagree": 0}, "on_each_pair's_order": {"agree": 1, "disagree": 0}}, "HISS against HSE06": {"on_each_member's_sign": {"agree": 2, "disagree": 0}, "on_each_pair's_order": {"agree": 1, "disagree": 0}, "mean_difference": -0.075, "mean_absolute_difference_as_percent_of_the_mean_size": 15.2, "mean_absolute_difference_in_changes_between_members_as_percent_of_their_mean_size": 1.0}, "r²SCAN against HSE06": {"on_each_member's_sign": {"agree": 2, "disagree": 0}, "on_each_pair's_order": {"agree": 1, "disagree": 0}, "mean_difference": -0.035, "mean_absolute_difference_as_percent_of_the_mean_size": 19.2, "mean_absolute_difference_in_changes_between_members_as_percent_of_their_mean_size": 19.2}, "r²SCAN+rVV10 against HSE06": {"on_each_member's_sign": {"agree": 2, "disagree": 0}, "on_each_pair's_order": {"agree": 1, "disagree": 0}, "mean_difference": -0.025, "mean_absolute_difference_as_percent_of_the_mean_size": 23.2, "mean_absolute_difference_in_changes_between_members_as_percent_of_their_mean_size": 23.2}, "RPBE against HSE06": {"on_each_member's_sign": {"agree": 2, "disagree": 0}, "on_each_pair's_order": {"agree": 1, "disagree": 0}, "mean_difference": 0.2, "mean_absolute_difference_as_percent_of_the_mean_size": 40.4, "mean_absolute_difference_in_changes_between_members_as_percent_of_their_mean_size": 30.3}}}, {"quantity": "the top's height over the separated reactants, with the site neutral, any molecule in the gas and any carrier at the band edge of orthorhombic Hf₀.₅Zr₀.₅O₂, in eV", "methods_and_checks": ["Plane-wave PAW DFT, with waves that fade out about a cutoff of 510 eV and end at 561, the one k-point (¼, ¼, ¼) and 0.01 eV of Gaussian smearing. A learned potential proposed each route, and r²SCAN and HSE06 each relaxed its ends and its elastic band, unless a member's note says otherwise. The other hybrids are single points on HSE06's path, and the other functionals on r²SCAN's. Each member has its own lowest route, so the partner atoms can differ, as well as what the series changes. A route has a start and an end. Each is this route's own local minimum, with the reactants or the products side by side, and their lowest form can lie well under it. A site alone was relaxed once from the clean stack's structure, with no search for lower forms. Against 10 measured activation energies of H₂'s reaction with dangling bonds and of the H's loss, with zero-point terms, HSE06 was 0.35 eV off on average (16% of their size). That missed our marks, but beat predicting no change between like cases. The others' mean misses were: HISS 0.36 eV (17%), r²SCAN 0.39 eV (18%). At the Si and Ge of a channel, its barriers counted from H₂ in the gas were on average 0.33 eV too low (21%), and its energies to free an H atom 0.48 eV too high (18%). Some of the measured barriers count from H₂ dissolved in the oxide, which could move that first error by 0.1 eV (6%) either way. Those are all in Si, SiGe, SiC or SiO₂, and no other material's, passivant's or step's energy was checked."], "members": [{"member": "at a depth of 1.8 Å (O254, which was bonded to four O)", "note": "In HSE06 an atom over 5 Å away moves by over 0.4 Å between the ends, so the energies may include a change in the stack itself. In r²SCAN another route's end, with the products placed otherwise, lies 0.06 eV under this one's, so the barrier from there is that much higher.", "HSE06": 2.6, "HISS": 2.68, "r²SCAN": 2.49, "r²SCAN+rVV10": 2.38, "RPBE": 2.96}, {"member": "at a depth of 5.0 Å (O149, which was bonded to four O)", "note": "In HSE06 and r²SCAN an atom over 5 Å away moves by over 0.4 Å between the ends, so the energies may include a change in the stack itself.", "HSE06": 2.13, "HISS": 2.25, "r²SCAN": 1.98, "r²SCAN+rVV10": 1.89, "RPBE": 2.28}], "agreement": {"margin": 0.05, "all methods": {"on_each_member's_sign": {"agree": 2, "disagree": 0}, "on_each_pair's_order": {"agree": 1, "disagree": 0}}, "HISS against HSE06": {"on_each_member's_sign": {"agree": 2, "disagree": 0}, "on_each_pair's_order": {"agree": 1, "disagree": 0}, "mean_difference": 0.1, "mean_absolute_difference_as_percent_of_the_mean_size": 4.2, "mean_absolute_difference_in_changes_between_members_as_percent_of_their_mean_size": 8.5}, "r²SCAN against HSE06": {"on_each_member's_sign": {"agree": 2, "disagree": 0}, "on_each_pair's_order": {"agree": 1, "disagree": 0}, "mean_difference": -0.13, "mean_absolute_difference_as_percent_of_the_mean_size": 5.5, "mean_absolute_difference_in_changes_between_members_as_percent_of_their_mean_size": 8.5}, "r²SCAN+rVV10 against HSE06": {"on_each_member's_sign": {"agree": 2, "disagree": 0}, "on_each_pair's_order": {"agree": 1, "disagree": 0}, "mean_difference": -0.23, "mean_absolute_difference_as_percent_of_the_mean_size": 9.7, "mean_absolute_difference_in_changes_between_members_as_percent_of_their_mean_size": 4.3}, "RPBE against HSE06": {"on_each_member's_sign": {"agree": 2, "disagree": 0}, "on_each_pair's_order": {"agree": 1, "disagree": 0}, "mean_difference": 0.255, "mean_absolute_difference_as_percent_of_the_mean_size": 10.8, "mean_absolute_difference_in_changes_between_members_as_percent_of_their_mean_size": 44.7}}}]}